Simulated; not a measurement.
{"property": "how strain changes a point defect's energies", "host": "B20 CoSi", "formula": "CoSi", "defect": "In on a site of Si", "symbol": "In_Si", "method": "Plane-wave PAW DFT, in a supercell of 128 sites with 4×4×4 k-points, Methfessel–Paxton smearing of 0.2 eV and the defect's own symmetry, at 0 K and without vibrations, dispersion or spin–orbit coupling. It started on that site and was rattled and relaxed, and no other site was searched. PBEsol relaxed the atoms to 0.005 eV/Å without strain, and to 0.01 at each strain of the series. r²SCAN and RPBE each moved the atoms again, without strain. Each method has its own lattice and elastic constants, and its cutoff's middle is 390 eV in PBEsol, 570 eV in r²SCAN and 390 eV in RPBE. Each relaxed cell was searched for lower electronic states of that symmetry. A strained one starts from the unstrained structure and magnetic order, so another form may come lower under strain. Dipoles come from the stress less the perfect supercell's, averaged over the defect's own symmetry.", "known_error": "On about 4×4×4 k-points the main method (PBEsol, or RPBE in Fe, Co and Ni) missed 63 measured volumes of solutes and vacancies in elemental metals by just over 25% of their mean size on average, with every clear sign right, which narrowly fails a mark that was set beforehand. It was worst in iron and for both vacancies that were checked, whose contractions came out about twice the measured ones. No compound was checked. The series' departures from straight lines depend on the k-mesh, and are unsure.", "definitions": "Strain and stress are positive in tension. The conventional cell's a lies along x and its b in the plane of x and y, and tensors are listed as xx, yy, zz, yz, xz and xy. The elastic dipole is minus the formation energy's slope in the strain, with the atoms' chemical potentials fixed. The relaxation volume is that energy's slope in the pressure, where 1 Å³ is 6.24 meV/GPa. It's the crystal's change of volume at a fixed number of sites. An atom's listed neighbours are only its nearest, and may leave out bonds that are over about a tenth longer. Under biaxial strain the crystal is a film on the named plane with a free face, and under uniaxial stress a bar along the named direction with free sides, both by linear elasticity.", "notes": [], "host_crystal": {"space_group": "P2_13", "a_b_c_Å": {"PBEsol": [4.385, 4.385, 4.385], "r²SCAN": [4.382, 4.382, 4.382], "RPBE": [4.458, 4.458, 4.458]}, "volume_per_atom_Å3": {"PBEsol": 10.54, "r²SCAN": 10.52, "RPBE": 11.08}, "bulk_modulus_GPa": {"PBEsol": 241, "r²SCAN": 246, "RPBE": 208}, "elastic_constants_in_PBEsol_GPa": {"C11": 406, "C12": 159, "C44": 131}}, "structure_in_PBEsol": {"point_group_within_0.04_Å": "3", "in_words": "One In has 7 Co at 2.44 to 2.52 Å, and lies on a site of Si, which in the perfect crystal has 7 neighbours at a mean 2.35 Å.", "nearest_atoms_Å": ["In 0.00 0.00 0.00", "Co 1.41 1.41 1.41", "Co -2.27 0.05 -0.92", "Co 0.05 -0.92 -2.27", "Co -0.92 -2.27 0.05", "Co -0.90 2.36 0.07", "Co 0.07 -0.90 2.36", "Co 2.36 0.07 -0.90"]}, "Bader_charges_and_volumes_in_PBEsol": "In +0.42 e and 13.0 Å³; the perfect host's Co -0.54 e and 11.1 Å³; the perfect host's Si +0.54 e and 10.0 Å³", "elastic_dipole_eV": {"PBEsol": [14.6, 14.6, 14.6, 1.9, 1.9, 1.9], "r²SCAN": [15.5, 15.5, 15.5, 2.0, 2.0, 2.0], "RPBE": [14.2, 14.2, 14.2, 1.9, 1.9, 1.9]}, "relaxation_volume_Å3": {"PBEsol": 9.7, "r²SCAN": 10.1, "RPBE": 11.0}, "slopes_of_the_formation_energy": {"meV_per_%_of_biaxial_strain": {"(0 0 1)": {"PBEsol": -177, "r²SCAN": -192, "RPBE": -172}}, "meV_per_%_of_strain_under_uniaxial_stress": {"[1 0 0]": {"PBEsol": -64, "r²SCAN": -69, "RPBE": -61}}}, "agreement_of_the_methods": "Each of the defect's volumes and slopes has 3 methods. Of the 3 that aren't close to zero, they agree on every sign, and their range is a median 11% of the largest size.", "series_in_PBEsol": {"hydrostatic_pressure": {"volume_change_%": [-1.5, 0.0, 1.5], "pressure_GPa": [3.76, 0.0, -3.48], "defect": {"change_in_formation_energy_meV": [222, 0, -215], "mean_distance_from_In_to_its_7_nearest_Co_Å": [2.467, 2.482, 2.496]}}, "biaxial_strain_on_(0 0 1)": {"strain_%": [-2.0, -1.0, 0.0, 1.0, 2.0], "stress_GPa": [-9.63, -4.6, 0.0, 4.21, 8.05], "volume_change_per_unit_strain": 1.22, "defect": {"change_in_formation_energy_meV": [378, 183, 0, -172, -333], "mean_distance_from_In_to_its_7_nearest_Co_Å": [2.459, 2.47, 2.482, 2.494, 2.506]}}, "uniaxial_stress_along_[1 0 0]": {"strain_%": [-1.0, 0.0, 1.0], "stress_GPa": [-3.31, 0.0, 3.02], "volume_change_per_unit_strain": 0.44, "defect": {"change_in_formation_energy_meV": [66, 0, -62], "mean_distance_from_In_to_its_7_nearest_Co_Å": [2.477, 2.482, 2.486]}}}, "run_times": ["PBEsol relaxation, in the DFT code (128 atoms): 25 s on 32 vCPUs (AMD EPYC).", "PBEsol relaxation and search for lower states of the perfect supercell, in the DFT code (128 atoms): 75 s on 32 vCPUs (AMD EPYC).", "PBEsol relaxation and search for lower states, in the DFT code (128 atoms): 266 s on 32 vCPUs (Intel Xeon).", "PBEsol relaxations and searches for lower states under strain of the perfect supercell, in the DFT code, 3 runs (128 atoms): 165 to 366 s each on 32 vCPUs (AMD EPYC).", "PBEsol relaxations and searches for lower states under strain, in the DFT code, 3 runs (128 atoms): 393 to 1,252 s each on 32 vCPUs (AMD EPYC).", "r²SCAN relaxation and search for lower states of the perfect supercell, in the DFT code (128 atoms): 139 s on 32 vCPUs (AMD EPYC).", "r²SCAN relaxation and search for lower states, in the DFT code (128 atoms): 1,024 s on 32 vCPUs (Intel Xeon).", "RPBE relaxation and search for lower states of the perfect supercell, in the DFT code (128 atoms): 73 s on 32 vCPUs (AMD EPYC).", "RPBE relaxation and search for lower states, in the DFT code (128 atoms): 267 s on 32 vCPUs (Intel Xeon)."]}